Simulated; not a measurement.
{"formula": "K5Pb2F13", "space_group": "C2/m", "property": "spin–orbit splittings at the band edges", "method": {"name": "r²SCAN with spin–orbit coupling", "program": "dft", "known_error": "In our tests on 11 semiconductors with no atom heavier than tellurium, r²SCAN's split-off energies were typically 5% under the measured ones (in Carrier and Wei, arXiv:cond-mat/0403409), while its gaps are usually too narrow, and its spin splittings have had only one test against measurement (Sakano et al., arXiv:1205.3005)."}, "notes": ["The bands, and so the gap, were made self-consistent with spin–orbit coupling, with no atom moved.", "The crystal has an inversion, which with time reversal keeps every level twofold, so no band's spins are split.", "Coordinates of k are in the reciprocal axes of the conventional cell.", "The remaining notes are on the crystal's structure and ground state.", "The gap of a halide in r²SCAN is typically 25 to 35% too narrow, by our tests."], "values": {"r²SCAN_gap_without_the_coupling_eV": 3.53, "r²SCAN_gap_with_the_coupling_eV": 3.55, "valence_top_at": "zone-boundary point k = (1, 0, −0.5)", "conduction_bottom_at": "Γ", "valence_spin_splitting_meV": 0, "valence_spin_splitting_coefficient_α_eV_Å": 0, "conduction_spin_splitting_meV": 0, "conduction_spin_splitting_coefficient_α_eV_Å": 0}, "structure": {"cell": {"a": 12.596, "b": 6.111, "c": 9.145, "beta": 96.8}, "sites": [["K", "2a", 0, 0, 0], ["K", "4i", 0.1527, 0, 0.4291], ["K", "4i", 0.2802, 0, 0.8458], ["Pb", "4i", 0.4255, 0, 0.2629], ["F", "2d", 0, 0.5, 0.5], ["F", "8j", 0.0515, 0.2767, 0.2499], ["F", "8j", 0.1347, 0.2898, 0.9148], ["F", "8j", 0.1762, 0.2797, 0.6415]], "relaxed_in": "r²SCAN", "starting_structure": "a guess, made by putting other elements into another crystal's structure, and relaxing or resizing it with learned potentials"}, "ground_state": {"method": "r²SCAN", "program": "dft", "energy_above_hull_meV_per_atom": 1, "magnetic_order": "none"}, "notes_on_the_results": {"notes": ["Without the coupling, neither edge is a threefold level that lies clear of the other bands, so no split-off energy is given."]}, "run_times": {"this_property": ["r²SCAN+SOC single point with band energies (20 atoms, 30 k-points, with a search for the band edges over many further k-points): 23 s on 16 vCPUs (Intel Xeon)."]}}